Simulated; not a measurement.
{"formula": "Ir3Ge7", "space_group": "Im-3m", "property": "dilute substitutional solute", "of": {"solute": "Nb"}, "method": {"name": "r²SCAN supercell, relaxed in a fixed cell and corrected for its strain", "program": "dft", "known_error": "In pure non-magnetic metals, plain r²SCAN missed 22 measured heats of solution by 0.13 eV on average and up to 0.5, 32 changes of volume by 0.6 Å³ and up to 3.8, with transition metals' the worst, and 18 bindings with a vacancy by 0.07 eV and up to 0.2, and all three heats at saturation were 0.3 to 0.7 eV too high; no compound was checked."}, "notes": ["One atom of Nb took the place of one of Ge or Ir in a supercell of 80 atoms that repeats every 12.3 Å, and the atoms were relaxed in the fixed cell. Each of three unlike sites was calculated.", "An element's sites are numbered in the order in which the structure lists them.", "The values leave out spin–orbit coupling."], "structure": {"cell": {"a": 8.704}, "sites": [["Ir", "12e", 0.3398, 0, 0], ["Ge", "12d", 0.25, 0, 0.5], ["Ge", "16f", 0.1673, 0.1673, 0.1673]], "relaxed_in": "r²SCAN", "starting_structure": "a calculated one from the Materials Project"}, "values": {"replaces": "Ge", "site": ["Ge", "16f", 0.1673, 0.1673, 0.1673], "heat_of_solution_from_its_element_eV": 0.16, "chemical_potential_of_the_replaced_atom_for_that_heat_from_its_element_eV": 0.0, "heat_of_solution_at_saturation_eV": 1.54, "change_of_volume_Å3_per_solute_atom": 5.4}, "ground_state": {"method": "r²SCAN", "program": "dft", "energy_above_hull_meV_per_atom": 10, "magnetic_order": "none"}, "notes_on_the_results": {"notes": ["Its heat of solution on Ge2 is 0.16 eV, counted from bcc Nb (space group Im-3m). That is for the growth of the host that favours the solute most, with a chemical potential, counted from the element at 0 K, of 0.00 eV for Ge, in equilibrium with elemental Ge. The heat would be 0.44 eV on Ge1 and 0.57 eV on Ir, in the growth that favours each. At saturation the heat on Ge2 is 1.54 eV, with chemical potentials, counted from the elements at 0 K, of −1.38 eV for Nb and 0.00 eV for Ge, in equilibrium with elemental Ge, solid Ir₄Ge₅ from the Materials Project and solid NbIrGe from Alexandria. That heat depends on how stable solid NbIrGe really is, for which only a predicted structure was used. The higher the heat at saturation, the less dissolves.", "With the Nb on Ge2, relaxing moves the nearest atoms: 4 Ge by between 0.01 Å inwards and 0.15 Å outwards; 3 Ir by 0.02 Å outwards. The Nb ends 0.10 Å off the site, and as nearest neighbours has 4 Ge at 2.54 to 2.96 Å and 3 Ir at 2.61 Å. By the cell's stress and the host's bulk modulus, each atom of Nb would swell the crystal by 5.4 Å³, or 33% of a mean atom's volume. The Nb has next to no moment.", "On Ge1 the Nb would change the volume by +6.0 Å³, ends 0.73 Å off the site, has a moment of 0.50 μB, and has 4 Ir at 2.64 to 3.05 Å and 5 Ge at 2.69 to 2.98 Å. On Ir it would change the volume by +12.0 Å³, has next to no moment, and has 8 Ge at 2.56 to 2.62 Å and 1 Ir at 2.75 Å.", "No site between the atoms was calculated. Each cell was relaxed again after the Nb had been pushed 0.3 Å off its place, so that no symmetry could hold it. That lowered the cell's energy by 0.17 eV for the lone Nb on Ge1, and the results above are for that form. A lower form may still have been missed. Zero-point motion and the entropy of vibrations are left out.", "The remaining notes are on the crystal's structure and ground state.", "Spin–orbit coupling takes the ground state's density of states at the Fermi level from 0.07 to 0.13 per eV per atom."]}, "run_times": {"this_property": ["Choice of a supercell: 2 s on 16 vCPUs (AMD EPYC).", "r²SCAN single point (20 atoms, 500 k-points): 18 s on 4 vCPUs (AMD EPYC 9R45).", "r²SCAN single point, 9 runs: from 11 s (20 atoms, 500 k-points) to 5.1 min (80 atoms, 5×5×5 k-mesh, spin-polarised) on 16 vCPUs, summing to 17 min.", "r²SCAN single point (80 atoms, 5×5×5 k-mesh, spin-polarised): 16 min on 32 vCPUs (Intel Xeon).", "r²SCAN relaxation in a fixed cell, 12 runs (80 atoms, 16 k-points): from 36 s (4 steps) to 10 min (spin-polarised, 9 steps) on 16 vCPUs (AMD EPYC), summing to 34 min.", "Together these used 22 vCPU-hours.", "Its runs, timed or not, include those on the perfect crystal, but not any shared ones behind its elements' energies and its competing phases."]}}